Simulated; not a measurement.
{"material": "amorphous Ge₃₆Sb₃₁Te₃₃", "nominal_atomic_percent": {"Ge": 36.0, "Sb": 31.0, "Te": 33.0}, "how_its_cells_were_made": "A learned potential (a NEP) cooled 6 melts of about 100 atoms (starting temperature 1200 K) at 0.7 K/ps, under 0.3 GPa, and another, PET-MAD, annealed them. VASP, in r²SCAN+rVV10 without spin, then relaxed each glass's atoms and volume at 0 K. The melts were cooled under a load, which was chosen to bring six trial glasses near their measured densities. So fast a quench leaves more disorder than a real glass has, and the composition may really crystallise or unmix.", "cell": "Number 3 of 6. One cell's values scatter about the glass's.", "atoms_in_the_cell": {"Ge": 35, "Sb": 30, "Te": 32}, "structure": {"method": "A learned potential's quench, last relaxed in r²SCAN+rVV10 by our DFT code.", "cubic_cell_side_angstrom": 14.272, "positions_angstrom": {"Ge": [[1.47, 12.7, 8.57], [14.03, 4.25, 8.5], [12.17, 5.69, 9.21], [5.98, 1.06, 8.09], [6.93, 4.96, 4.7], [12.8, 5.75, 1.19], [5.26, 7.83, 9.15], [7.21, 2.01, 2.24], [4.93, 6.89, 6.92], [3.26, 7.43, 3.34], [6.08, 2.13, 0.03], [7.86, 13.94, 5.22], [0.87, 5.43, 0.28], [11.24, 9.11, 13.77], [3.58, 4.77, 12.18], [14.24, 0.29, 7.84], [1.05, 7.45, 6.27], [3.31, 1.04, 12.39], [11.85, 11.21, 12.16], [11.72, 8.03, 1.75], [2.72, 1.47, 10.06], [7.81, 8.03, 1.1], [8.27, 13.09, 0.07], [12.71, 7.86, 10.33], [0.32, 10.36, 0.92], [6.22, 3.02, 6.31], [6.21, 1.35, 4.45], [10.41, 1.27, 11.05], [0.46, 8.72, 9.21], [13.13, 13.19, 5.9], [8.34, 8.44, 11.0], [0.31, 2.04, 9.64], [4.57, 10.67, 0.78], [4.1, 0.09, 4.96], [3.81, 2.97, 13.83]], "Sb": [[5.89, 0.18, 12.42], [5.19, 10.99, 11.1], [9.55, 0.81, 1.56], [11.73, 4.97, 13.08], [9.95, 2.63, 13.55], [13.49, 9.33, 6.89], [6.62, 2.19, 10.45], [1.69, 6.15, 8.51], [7.51, 11.45, 4.19], [0.38, 3.05, 4.34], [8.5, 4.37, 2.62], [10.23, 0.94, 8.02], [10.57, 4.16, 5.45], [7.49, 4.07, 13.1], [4.05, 13.48, 8.96], [7.19, 7.47, 5.62], [3.84, 4.4, 6.55], [7.92, 13.48, 7.82], [0.02, 11.22, 10.35], [3.07, 13.98, 2.54], [12.84, 2.76, 6.59], [11.47, 11.88, 3.88], [4.24, 3.67, 9.82], [2.1, 13.62, 13.94], [6.5, 5.64, 1.07], [8.67, 6.76, 7.98], [3.37, 8.7, 10.82], [8.67, 3.85, 7.74], [4.72, 7.09, 12.87], [13.89, 0.67, 0.53]], "Te": [[3.31, 8.81, 6.12], [10.82, 9.62, 9.99], [5.66, 8.95, 2.58], [6.77, 9.99, 8.92], [12.7, 12.32, 0.59], [4.82, 12.23, 6.25], [11.38, 6.68, 6.81], [9.25, 11.25, 1.87], [1.83, 11.22, 12.54], [9.64, 7.55, 3.2], [9.83, 10.79, 5.87], [9.67, 6.97, 13.21], [0.1, 0.23, 3.43], [10.22, 4.31, 10.18], [2.37, 11.19, 2.61], [7.02, 9.88, 13.08], [5.72, 12.94, 1.8], [1.89, 3.18, 1.3], [6.69, 6.11, 10.5], [9.73, 12.89, 11.93], [0.99, 11.5, 6.23], [2.56, 7.45, 0.56], [4.41, 4.89, 3.69], [13.5, 8.03, 12.83], [2.38, 1.49, 6.36], [13.19, 9.49, 3.38], [13.08, 1.15, 11.59], [11.97, 12.99, 8.48], [12.36, 3.55, 2.52], [0.62, 6.24, 4.03], [0.98, 4.87, 11.95], [10.23, 0.9, 4.89]]}}, "density": {"method": "The volume that VASP's r²SCAN+rVV10 gave after the learned potential's quench.", "known_error": "It was about 4% under the measured density in 32 chalcogenide glasses and films.", "g_per_cm3": 5.87}, "thermal_conductivity": {"method": "Calculated by the harmonic theory of Allen and Feldman, in r²SCAN+rVV10 without spin, by our plane-wave PAW DFT code. That relaxed the cell's atoms again at its volume, to 0.003 eV/Å, and found its force constants by perturbation theory, at 300 eV and Γ. They were interpolated to 4×4×4 wavevectors. The long-ranged forces of the Born charges are left out in this cell, where the filled and empty levels at that k-point, which may be a defect's, lie within 0.5 eV, and the levels there are smeared by 0.05 eV. A mode's diffusivity sums its couplings to the others by the heat flux, and we gave that sum's delta function a Gaussian's standard deviation of 0.33 meV, which is four spacings of the lower half of the modes. The modes have Bose–Einstein statistics, and the structure is frozen at every temperature. Anharmonicity, the long free paths of sound waves, any electrons' heat and a film's interfaces are left out.", "known_error": "It usually reads low, and it failed its check on changes. For about 35 chalcogenide glasses and films at room temperature, it gave a median of about 0.75 of the measured value, and 0.6 to 1.15 for eight in ten. Most bulk selenides read about 0.7, as did Ge₂Sb₂Te₅, the best-measured film, while one laboratory's films and two Te-rich glasses mostly read high. It followed the changes among bulk Ge–Ga–Se glasses, but among like tellurides it did worse than assuming none. Other temperatures are unchecked, and many such glasses soften or crystallise below 600 K.", "at_300_k_w_per_m_k": 0.176, "along_x_y_and_z_at_300_k_w_per_m_k": [0.178, 0.167, 0.184], "by_temperature_w_per_m_k": {"100 K": 0.163, "150 K": 0.171, "200 K": 0.174, "250 K": 0.175, "300 K": 0.176, "400 K": 0.177, "500 K": 0.177, "600 K": 0.178}}, "run_times": ["r²SCAN+rVV10 relaxation, perturbation theory and Allen–Feldman sums in our DFT code (97 atoms): 676 s on 16 vCPUs (AMD EPYC)."]}